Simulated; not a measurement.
{"formula": "KMnRuO6", "space_group": "P312", "property": "relaxed structure and formation energy", "method": {"name": "r²SCAN", "program": "dft", "known_error": "On oxides and halides in our tests, it missed measured formation enthalpies by 0.07 eV per atom and volumes by 1% on average. Its competing phases and elements may have used any of our builds. Put on one zero, their energies agreed within 0.13 meV per atom in nine of ten, but about one magnetic run in fifty ended in another state."}, "notes": ["A learned potential took the relaxation's first steps, and DFT finished it. No distortion of lower symmetry was looked for, except any that an order of spins or orbitals brings, so the crystal may be unstable against one.", "The hull is built from a list of measured and predicted phases of these elements, in the same method. Most of those were relaxed by a learned potential and then loosely by DFT, which in a few left the potential's cell as it was.", "In our tests the cohesive energies of 22 transition metals missed by 0.4 eV per atom on average, and a compound carries its elements' errors in proportion.", "Our list of phases has no other structure of this formula, so none was compared.", "Its gap is called direct or indirect in the zone of the magnetic cell, which is 4 times as large as the crystal's primitive cell and folds its bands.", "The calculation leaves out spin–orbit coupling, which is strong on Ru, and can change or remove the moments, and with them the order and any gap.", "r²SCAN can choose the wrong magnetic order, or give one to a crystal that really has none."], "caution": "Some of these results are doubtful; see the notes after them.", "values": {"formation_energy_eV_per_atom": -1.39, "energy_above_hull_meV_per_atom": 97, "cohesive_energy_eV_per_atom": 4.44, "band_gap_eV": 0.62, "gap_is_direct": true, "least_direct_gap_eV": 0.62, "density_g_per_cm3": 3.74, "volume_Å3_per_atom": 14.37, "magnetic_order": "antiferromagnetic", "kind_of_order_is_decided_in_this_method": false, "net_moment_μB_per_formula_unit": 0.0, "dimensions_of_bonding": 3, "is_polar": false, "nearest_neighbours_Å": {"Mn–O": 1.86, "Ru–O": 1.88, "K–O": 2.75}, "neighbours": {"K": "6 O at 2.75 Å [KO₆ octahedron, angles 79 to 102°; 6 more O at 3.56 Å]", "Mn": "6 O at 1.86 Å [MnO₆ octahedron, angles 78 to 103°]", "Ru": "6 O at 1.88 Å [RuO₆ octahedron, angles 77 to 103°]", "O": "1 Mn at 1.86 Å, 1 Ru at 1.88 Å (Mn–O–Ru 102°) and 1 K at 2.75 Å"}, "shortest_distances_of_other_pairs_Å": {"Mn–Ru": 2.91}, "lowest_mixture_of_other_formulas": [{"formula": "KRuO4", "space_group": "I4_1/a", "share_of_atoms": 0.55, "formation_energy_eV_per_atom": -1.226, "structure_is_from": "the Materials Project"}, {"formula": "KMn8O16", "space_group": "P-1", "share_of_atoms": 0.347, "formation_energy_eV_per_atom": -2.074, "structure_is_from": "the Materials Project"}, {"formula": "K2Ru7O18", "space_group": "P-1", "share_of_atoms": 0.075, "formation_energy_eV_per_atom": -1.226, "structure_is_by_analogy": true}, {"formula": "O2", "space_group": "C2/m", "share_of_atoms": 0.028, "formation_energy_eV_per_atom": -0.028, "structure_is_from": "the Materials Project"}], "energy_above_that_mixture_meV_per_atom": 97}, "structure": {"cell": {"a": 5.042, "c": 5.874}, "sites": [["K", "1a", 0, 0, 0], ["Mn", "1d", "1/3", "2/3", 0.5], ["Ru", "1f", "2/3", "1/3", 0.5], ["O", "6l", 0.3984, -0.0024, 0.6808]], "relaxed_in": "r²SCAN", "before_relaxation": {"source": "a calculated one from the Alexandria database", "space_group": "P312", "cell": {"a": 5.141, "c": 5.99}, "sites": [["K", "1a", 0, 0, 0], ["Mn", "1d", "1/3", "2/3", 0.5], ["Ru", "1f", "2/3", "1/3", 0.5], ["O", "6l", 0.3991, 0.0016, 0.6814]]}}, "notes_on_the_results": {"notes": ["Through its 6 O, Mn shares edges with 3 Ru. Through its 6 O, Ru shares edges with 3 Mn. That count leaves out K.", "The formation energy is relative to bcc K, antiferromagnetic δ-Mn (lower in r²SCAN than its usual form), hcp Ru and O₂ molecules.", "The magnetic order is undecided, since the states that were compared may fill their orbitals differently.", "In its magnetic order, a distortion shifts atoms by up to 0.06 Å, which is averaged out in the structure that is given.", "Without a U, the gap in r²SCAN of a compound with moments on an open d shell can be several times too narrow."]}, "run_times": {"relaxation_and_ground_state": ["The learned potential PET-OMat, first guess at the structure, which DFT may not use (9 atoms): 11 s on 4 vCPUs (AMD EPYC).", "r²SCAN single point, 13 runs: from 8 s (9 atoms, 180 k-points, light settings) to 26 s (9 atoms, 448 k-points, spin-polarised) on 4 vCPUs (Intel Xeon), summing to 3.5 min.", "r²SCAN single point, 11 runs (spin-polarised): from 5 s (18 atoms, 90 k-points, light settings) to 62 s (36 atoms, 128 k-points) on 16 vCPUs, summing to 3.9 min.", "r²SCAN relaxation, 5 runs: from 8 s (9 atoms, 180 k-points, spin-polarised, 6 steps) to 67 s (36 atoms, 45 k-points, spin-polarised, 6 steps) on 16 vCPUs (Intel Xeon), summing to 2.6 min.", "r²SCAN relaxation (9 atoms, 180 k-points, 7 steps): 17 s on 4 vCPUs (Intel Xeon).", "r²SCAN single point with band energies, 3 runs (36 atoms, 128 k-points, spin-polarised): from 2.0 min (bands at 69 k-points) to 3.9 min (bands at 30 k-points) on 16 vCPUs (Intel Xeon), summing to 8.5 min.", "Together these used 4.3 vCPU-hours."]}}